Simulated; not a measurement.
{"material": "amorphous Zr₀.₈Ga₀.₂O₁.₉ on 4H-SiC", "family": "amorphous insulators on GaN and silicon carbide", "design": {"channel": "4H-SiC", "host": "Zr", "guest": "Ga", "share": 0.2, "nitrogen": 0}, "what": "one periodic stack of amorphous Zr₀.₈Ga₀.₂O₁.₉ and 4H-SiC(0001), with two interfaces", "formula": "Ga6Zr24C120H24O69Si120", "method": "Quenched from the melt with the learned potential PET-MAD, and partly relaxed in r²SCAN with the channel's inner planes held. The barriers use this stack's line-up, HSE06 edges for the channel, and dielectric-dependent PBE0 edges for the vibrating glass. The channel is two mirrored halves, whose backs are capped with hydrogen and face each other across a gap.", "check_against_measurements": {"summary": "Barriers for holes were compared with 18 photoemission values from three groups, mostly of simple oxides on GaN. A change of insulator within one group's values was 0.63 eV off, against 1.03 eV for predicting no change, but among the metal oxides alone it was hardly better than predicting no change. Barriers for electrons failed the same check (1.6 eV off, no better than no change), and oxynitrides, the interface's own dipole and the other properties are unchecked.", "properties": {"barrier for holes": {"bar": "missed, with an error in a change of 0.63 eV, where 0.5 was allowed and predicting no change gives 1.03", "least_change_taken_as_resolved": "0.65 eV"}}, "failed": {"barrier for electrons": "an error in a change of 1.63 eV, against a bar of 0.50 and 1.60 for predicting no change"}}, "known_limit": "Against 12 measured cases on GaN and SiC, ten of this method's conduction edges were within about 0.8 eV, as often high as low. MgO's was about 3 eV too low, and that of an oxide of Al and Ti 1.5 eV too high. So a change in the barrier for electrons between insulators was no better than predicting none.", "caveats": ["By our own rule, a cell is partly crystallised if its cations' strongest Bragg peak is over half a perfect crystal's. Glassy ones have 0.15 to 0.4 of it, and some lie between.", "The hybrid's gaps of these glasses can miss those of real films by about 2 eV either way. Silica's is 9.9 eV against a measured 8.9 (Afanas'ev and Stesmans, 2000), and MgO's barriers on GaN are 2.3 eV for holes and 0.1 for electrons, against a measured 1.2 and 2.8 (Supardan and colleagues, 2019)."], "quench_ps": 13.8, "partly_crystallised": false, "strongest_bragg_peak_of_the_cations": 0.357, "barriers_ev": {"electrons": 0.539, "holes": 1.857}, "r2scan_gap_at_one_k_point_ev": 2.704, "largest_force_left_ev_angstrom": 0.054, "structure_from_learned_potential": {"lattice_angstrom": [[9.228, 5.328, 0.0], [-9.228, 5.328, 0.0], [0.0, 0.0, 43.814]], "sites_fractional": [["Si", 0.9996, 0.4989, 0.6263], ["Si", 0.1655, 0.8345, 0.6258], ["Si", 0.9976, 0.0009, 0.6243], ["Si", 0.167, 0.335, 0.6256], ["Si", 0.3346, 0.6679, 0.6261], ["Si", 0.333, 0.1679, 0.6265], ["Si", 0.5007, 0.5022, 0.6258], ["Si", 0.6677, 0.8355, 0.626], ["Si", 0.5012, 1.0, 0.6255], ["Si", 0.6653, 0.3353, 0.6257], ["Si", 0.834, 0.666, 0.6264], ["Si", 0.8332, 0.169, 0.6253], ["C", 0.167, 0.6677, 0.6122], ["C", 0.3336, 0.0009, 0.6121], ["C", 0.1676, 0.1679, 0.6116], ["C", 0.3339, 0.5023, 0.6113], ["C", 0.4998, 0.8335, 0.6113], ["C", 0.4978, 0.3337, 0.6116], ["C", 0.6686, 0.6685, 0.6117], ["C", 0.832, 0.0012, 0.6108], ["C", 0.665, 0.1674, 0.6112], ["C", 0.834, 0.4998, 0.6115], ["C", 0.9998, 0.8335, 0.6112], ["C", 0.0005, 0.3345, 0.6111], ["Si", 0.1667, 0.6667, 0.5684], ["Si", 0.3334, 0.0003, 0.5683], ["Si", 0.1672, 0.1672, 0.5682], ["Si", 0.3335, 0.5007, 0.5682], ["Si", 0.4998, 0.8331, 0.5681], ["Si", 0.4993, 0.3332, 0.5683], ["Si", 0.6672, 0.667, 0.5684], ["Si", 0.8328, 1.0, 0.568], ["Si", 0.6662, 0.1667, 0.5682], ["Si", 0.8335, 0.4998, 0.5684], ["Si", 0.9998, 0.833, 0.5681], ["Si", 1.0, 0.3337, 0.5682], ["C", 0.1667, 0.5, 0.5538], ["C", 0.3333, 0.8333, 0.5538], ["C", 0.1667, 1.0, 0.5538], ["C", 0.3333, 0.3333, 0.5538], ["C", 0.5, 0.6667, 0.5538], ["C", 0.5, 0.1667, 0.5538], ["C", 0.6667, 0.5, 0.5538], ["C", 0.8333, 0.8333, 0.5538], ["C", 0.6667, 1.0, 0.5538], ["C", 0.8333, 0.3333, 0.5538], ["C", 0.0, 0.6667, 0.5538], ["C", 0.0, 0.1667, 0.5538], ["Si", 0.1667, 0.5, 0.5105], ["Si", 0.3333, 0.8333, 0.5105], ["Si", 0.1667, 1.0, 0.5105], ["Si", 0.3333, 0.3333, 0.5105], ["Si", 0.5, 0.6667, 0.5105], ["Si", 0.5, 0.1667, 0.5105], ["Si", 0.6667, 0.5, 0.5105], ["Si", 0.8333, 0.8333, 0.5105], ["Si", 0.6667, 1.0, 0.5105], ["Si", 0.8333, 0.3333, 0.5105], ["Si", 0.0, 0.6667, 0.5105], ["Si", 0.0, 0.1667, 0.5105], ["C", 0.1667, 0.6667, 0.4961], ["C", 0.3333, 0.0, 0.4961], ["C", 0.1667, 0.1667, 0.4961], ["C", 0.3333, 0.5, 0.4961], ["C", 0.5, 0.8333, 0.4961], ["C", 0.5, 0.3333, 0.4961], ["C", 0.6667, 0.6667, 0.4961], ["C", 0.8333, 0.0, 0.4961], ["C", 0.6667, 0.1667, 0.4961], ["C", 0.8333, 0.5, 0.4961], ["C", 0.0, 0.8333, 0.4961], ["C", 0.0, 0.3333, 0.4961], ["Si", 0.1667, 0.6667, 0.4531], ["Si", 0.3333, 0.0, 0.4531], ["Si", 0.1667, 0.1667, 0.4531], ["Si", 0.3333, 0.5, 0.4531], ["Si", 0.5, 0.8333, 0.4531], ["Si", 0.5, 0.3333, 0.4531], ["Si", 0.6667, 0.6667, 0.4531], ["Si", 0.8333, 0.0, 0.4531], ["Si", 0.6667, 0.1667, 0.4531], ["Si", 0.8333, 0.5, 0.4531], ["Si", 0.0, 0.8333, 0.4531], ["Si", 0.0, 0.3333, 0.4531], ["C", 1.0, 0.5, 0.4388], ["C", 0.1667, 0.8333, 0.4388], ["C", 0.0, 0.0, 0.4388], ["C", 0.1667, 0.3333, 0.4388], ["C", 0.3333, 0.6667, 0.4388], ["C", 0.3333, 0.1667, 0.4388], ["C", 0.5, 0.5, 0.4388], ["C", 0.6667, 0.8333, 0.4388], ["C", 0.5, 1.0, 0.4388], ["C", 0.6667, 0.3333, 0.4388], ["C", 0.8333, 0.6667, 0.4388], ["C", 0.8333, 0.1667, 0.4388], ["Si", 1.0, 0.5, 0.3956], ["Si", 0.1667, 0.8333, 0.3956], ["Si", 0.0, 0.0, 0.3956], ["Si", 0.1667, 0.3333, 0.3956], ["Si", 0.3333, 0.6667, 0.3956], ["Si", 0.3333, 0.1667, 0.3956], ["Si", 0.5, 0.5, 0.3956], ["Si", 0.6667, 0.8333, 0.3956], ["Si", 0.5, 1.0, 0.3956], ["Si", 0.6667, 0.3333, 0.3956], ["Si", 0.8333, 0.6667, 0.3956], ["Si", 0.8333, 0.1667, 0.3956], ["C", 0.1667, 0.6667, 0.3812], ["C", 0.3333, 0.0, 0.3812], ["C", 0.1667, 0.1667, 0.3812], ["C", 0.3333, 0.5, 0.3812], ["C", 0.5, 0.8333, 0.3812], ["C", 0.5, 0.3333, 0.3812], ["C", 0.6667, 0.6667, 0.3812], ["C", 0.8333, 0.0, 0.3812], ["C", 0.6667, 0.1667, 0.3812], ["C", 0.8333, 0.5, 0.3812], ["C", 0.0, 0.8333, 0.3812], ["C", 0.0, 0.3333, 0.3812], ["H", 0.1667, 0.6667, 0.3568], ["H", 0.3333, 0.0, 0.3568], ["H", 0.1667, 0.1667, 0.3568], ["H", 0.3333, 0.5, 0.3568], ["H", 0.5, 0.8333, 0.3568], ["H", 0.5, 0.3333, 0.3568], ["H", 0.6667, 0.6667, 0.3568], ["H", 0.8333, 0.0, 0.3568], ["H", 0.6667, 0.1667, 0.3568], ["H", 0.8333, 0.5, 0.3568], ["H", 0.0, 0.8333, 0.3568], ["H", 0.0, 0.3333, 0.3568], ["Si", 0.9984, 0.5017, 0.0015], ["Si", 0.1672, 0.8378, 0.0002], ["Si", 0.0001, 0.0038, 0.9999], ["Si", 0.166, 0.3348, 0.0001], ["Si", 0.3335, 0.6682, 0.0003], ["Si", 0.3316, 0.1693, 0.0003], ["Si", 0.4986, 0.5085, 0.999], ["Si", 0.6654, 0.8377, 0.9997], ["Si", 0.4991, 0.0044, 0.9995], ["Si", 0.6651, 0.3384, 0.0001], ["Si", 0.832, 0.6708, 0.0005], ["Si", 0.8337, 0.1701, 0.9999], ["C", 0.1667, 0.6687, 0.0143], ["C", 0.3337, 0.0033, 0.0146], ["C", 0.1661, 0.1692, 0.0148], ["C", 0.3321, 0.5025, 0.0142], ["C", 0.4982, 0.8365, 0.0139], ["C", 0.4994, 0.3397, 0.0135], ["C", 0.6654, 0.6713, 0.0144], ["C", 0.8324, 0.0033, 0.0141], ["C", 0.6669, 0.1711, 0.0137], ["C", 0.8322, 0.5025, 0.0145], ["C", 0.9999, 0.8367, 0.014], ["C", 0.9989, 0.3352, 0.0145], ["Si", 0.1669, 0.667, 0.0576], ["Si", 0.3334, 0.0004, 0.0575], ["Si", 0.1665, 0.1669, 0.0575], ["Si", 0.3334, 0.5003, 0.0574], ["Si", 0.4995, 0.8338, 0.0573], ["Si", 0.5, 0.3348, 0.0571], ["Si", 0.6663, 0.6675, 0.0574], ["Si", 0.8331, 0.0005, 0.0573], ["Si", 0.6667, 0.1674, 0.0573], ["Si", 0.8329, 0.5002, 0.0576], ["Si", 0.0001, 0.8342, 0.0573], ["Si", 0.9996, 0.3333, 0.0576], ["C", 0.1667, 0.5, 0.0717], ["C", 0.3333, 0.8333, 0.0717], ["C", 0.1667, 1.0, 0.0717], ["C", 0.3333, 0.3333, 0.0717], ["C", 0.5, 0.6667, 0.0717], ["C", 0.5, 0.1667, 0.0717], ["C", 0.6667, 0.5, 0.0717], ["C", 0.8333, 0.8333, 0.0717], ["C", 0.6667, 1.0, 0.0717], ["C", 0.8333, 0.3333, 0.0717], ["C", 0.0, 0.6667, 0.0717], ["C", 0.0, 0.1667, 0.0717], ["Si", 0.1667, 0.5, 0.1149], ["Si", 0.3333, 0.8333, 0.1149], ["Si", 0.1667, 1.0, 0.1149], ["Si", 0.3333, 0.3333, 0.1149], ["Si", 0.5, 0.6667, 0.1149], ["Si", 0.5, 0.1667, 0.1149], ["Si", 0.6667, 0.5, 0.1149], ["Si", 0.8333, 0.8333, 0.1149], ["Si", 0.6667, 1.0, 0.1149], ["Si", 0.8333, 0.3333, 0.1149], ["Si", 0.0, 0.6667, 0.1149], ["Si", 0.0, 0.1667, 0.1149], ["C", 0.1667, 0.6667, 0.1293], ["C", 0.3333, 0.0, 0.1293], ["C", 0.1667, 0.1667, 0.1293], ["C", 0.3333, 0.5, 0.1293], ["C", 0.5, 0.8333, 0.1293], ["C", 0.5, 0.3333, 0.1293], ["C", 0.6667, 0.6667, 0.1293], ["C", 0.8333, 0.0, 0.1293], ["C", 0.6667, 0.1667, 0.1293], ["C", 0.8333, 0.5, 0.1293], ["C", 0.0, 0.8333, 0.1293], ["C", 0.0, 0.3333, 0.1293], ["Si", 0.1667, 0.6667, 0.1724], ["Si", 0.3333, 0.0, 0.1724], ["Si", 0.1667, 0.1667, 0.1724], ["Si", 0.3333, 0.5, 0.1724], ["Si", 0.5, 0.8333, 0.1724], ["Si", 0.5, 0.3333, 0.1724], ["Si", 0.6667, 0.6667, 0.1724], ["Si", 0.8333, 0.0, 0.1724], ["Si", 0.6667, 0.1667, 0.1724], ["Si", 0.8333, 0.5, 0.1724], ["Si", 0.0, 0.8333, 0.1724], ["Si", 0.0, 0.3333, 0.1724], ["C", 1.0, 0.5, 0.1866], ["C", 0.1667, 0.8333, 0.1866], ["C", 0.0, 0.0, 0.1866], ["C", 0.1667, 0.3333, 0.1866], ["C", 0.3333, 0.6667, 0.1866], ["C", 0.3333, 0.1667, 0.1866], ["C", 0.5, 0.5, 0.1866], ["C", 0.6667, 0.8333, 0.1866], ["C", 0.5, 1.0, 0.1866], ["C", 0.6667, 0.3333, 0.1866], ["C", 0.8333, 0.6667, 0.1866], ["C", 0.8333, 0.1667, 0.1866], ["Si", 1.0, 0.5, 0.2299], ["Si", 0.1667, 0.8333, 0.2299], ["Si", 0.0, 0.0, 0.2299], ["Si", 0.1667, 0.3333, 0.2299], ["Si", 0.3333, 0.6667, 0.2299], ["Si", 0.3333, 0.1667, 0.2299], ["Si", 0.5, 0.5, 0.2299], ["Si", 0.6667, 0.8333, 0.2299], ["Si", 0.5, 1.0, 0.2299], ["Si", 0.6667, 0.3333, 0.2299], ["Si", 0.8333, 0.6667, 0.2299], ["Si", 0.8333, 0.1667, 0.2299], ["C", 0.1667, 0.6667, 0.2443], ["C", 0.3333, 0.0, 0.2443], ["C", 0.1667, 0.1667, 0.2443], ["C", 0.3333, 0.5, 0.2443], ["C", 0.5, 0.8333, 0.2443], ["C", 0.5, 0.3333, 0.2443], ["C", 0.6667, 0.6667, 0.2443], ["C", 0.8333, 0.0, 0.2443], ["C", 0.6667, 0.1667, 0.2443], ["C", 0.8333, 0.5, 0.2443], ["C", 0.0, 0.8333, 0.2443], ["C", 0.0, 0.3333, 0.2443], ["H", 0.1667, 0.6667, 0.2687], ["H", 0.3333, 0.0, 0.2687], ["H", 0.1667, 0.1667, 0.2687], ["H", 0.3333, 0.5, 0.2687], ["H", 0.5, 0.8333, 0.2687], ["H", 0.5, 0.3333, 0.2687], ["H", 0.6667, 0.6667, 0.2687], ["H", 0.8333, 0.0, 0.2687], ["H", 0.6667, 0.1667, 0.2687], ["H", 0.8333, 0.5, 0.2687], ["H", 0.0, 0.8333, 0.2687], ["H", 0.0, 0.3333, 0.2687], ["O", 0.0103, 0.3396, 0.7211], ["O", 0.0058, 0.3496, 0.9078], ["Zr", 0.4473, 0.7163, 0.8151], ["O", 0.5014, 0.5299, 0.9613], ["Zr", 0.9557, 0.6938, 0.8413], ["O", 0.8313, 0.1734, 0.6619], ["O", 0.3252, 0.6611, 0.9617], ["O", 0.4806, 0.8251, 0.9096], ["O", 0.4904, 0.1549, 0.7756], ["O", 0.8465, 0.9446, 0.7675], ["O", 0.5751, 0.7141, 0.8438], ["O", 0.5586, 0.7152, 0.7744], ["Zr", 0.9402, 0.6088, 0.6966], ["O", 0.3323, 0.161, 0.6652], ["O", 0.8176, 0.6609, 0.9638], ["Zr", 0.6001, 0.3846, 0.8226], ["O", 0.4918, 0.8313, 0.7191], ["Zr", 0.6647, 0.2964, 0.7498], ["O", 0.7248, 0.5522, 0.8509], ["Ga", 0.6916, 0.6927, 0.8688], ["O", 0.3507, 0.5195, 0.7197], ["O", 0.6542, 0.8455, 0.9625], ["O", 0.3366, 0.1647, 0.9635], ["O", 0.0002, 0.0169, 0.963], ["O", 0.9909, 0.8048, 0.7182], ["O", 0.1468, 0.9566, 0.7759], ["O", 0.4847, 0.3115, 0.7264], ["O", 0.3048, 0.6976, 0.8502], ["O", 0.882, 0.8325, 0.8632], ["Ga", 0.5081, 0.2464, 0.6887], ["O", 0.5028, 0.9927, 0.6639], ["O", 0.8178, 0.5029, 0.9108], ["O", 0.7731, 0.0253, 0.7189], ["O", 0.5104, 0.019, 0.962], ["O", 0.6707, 0.2525, 0.8266], ["Ga", 0.1632, 0.672, 0.9471], ["O", 0.0001, 0.0011, 0.6613], ["O", 0.3379, 0.672, 0.6648], ["O", 0.6286, 0.6658, 0.9085], ["Zr", 0.5374, 0.6675, 0.6926], ["Zr", 0.9522, 0.0485, 0.8616], ["O", 0.1698, 0.3451, 0.6625], ["Zr", 0.332, 0.8394, 0.6958], ["Zr", 0.9508, 0.8319, 0.7637], ["O", 0.0009, 0.5058, 0.9632], ["Zr", 0.9604, 0.1653, 0.7447], ["O", 0.4083, 0.3327, 0.8413], ["O", 0.6639, 0.1728, 0.915], ["O", 0.3191, 0.2932, 0.7732], ["O", 0.1363, 0.1636, 0.8971], ["Zr", 0.6728, 0.5327, 0.9332], ["O", 0.4883, 0.3468, 0.9107], ["Ga", 0.6865, 0.0725, 0.6881], ["O", 0.6645, 0.3458, 0.9617], ["O", 0.66, 0.8365, 0.6633], ["O", 0.5546, 0.9316, 0.7995], ["O", 0.82, 0.0864, 0.8389], ["O", 0.6212, 0.4515, 0.7794], ["O", 0.6596, 0.3403, 0.6627], ["O", 0.1686, 0.8413, 0.664], ["O", 0.3654, 0.0387, 0.898], ["O", 0.1808, 0.3722, 0.8526], ["Zr", 0.026, 0.1705, 0.934], ["O", 0.3221, 0.5025, 0.9024], ["O", 0.6116, 0.1683, 0.7115], ["Zr", 0.4698, 0.1627, 0.9318], ["O", 0.157, 0.3275, 0.9632], ["O", 0.1702, 0.6754, 0.9061], ["O", 0.5024, 0.5106, 0.6629], ["O", 0.1715, 0.8308, 0.9632], ["O", 0.8428, 0.6603, 0.6634], ["Zr", 0.6411, 0.914, 0.7563], ["O", 0.9916, 0.532, 0.8509], ["Zr", 0.844, 0.3532, 0.9293], ["Zr", 0.3017, 0.8469, 0.8797], ["O", 0.3023, 0.9947, 0.7157], ["O", 0.639, 0.6429, 0.7263], ["O", 0.338, 0.5174, 0.7967], ["O", 0.7518, 0.1584, 0.7682], ["Zr", 0.1326, 0.505, 0.874], ["O", 0.8391, 0.1759, 0.9614], ["O", 0.1111, 0.1079, 0.7276], ["O", 0.1561, 0.6597, 0.7111], ["O", 0.008, 0.5037, 0.6641], ["Zr", 0.4741, 0.5058, 0.7567], ["O", 0.8199, 0.4801, 0.7287], ["O", 0.8431, 0.0357, 0.9073], ["O", 0.9153, 0.6985, 0.7979], ["Ga", 0.4499, 0.6462, 0.929], ["Zr", 0.1232, 0.9927, 0.6928], ["Zr", 0.6566, 0.9827, 0.9298], ["O", 0.0342, 0.2558, 0.7846], ["Zr", 0.3154, 0.1193, 0.7549], ["O", 0.1085, 0.108, 0.8327], ["Zr", 0.1997, 0.2975, 0.8094], ["Zr", 0.1654, 0.4725, 0.695], ["O", 0.1514, 0.8463, 0.8551], ["Zr", 0.3234, 0.3327, 0.8825], ["Ga", 0.7114, 0.1188, 0.8112]]}, "structure_after_r2scan": {"lattice_angstrom": [[9.228, 5.328, 0.0], [-9.228, 5.328, 0.0], [0.0, 0.0, 43.814]], "sites_fractional": [["Si", 0.9991, 0.4961, 0.6259], ["Si", 0.1655, 0.832, 0.6254], ["Si", 0.9976, 0.9987, 0.6241], ["Si", 0.1665, 0.3323, 0.6252], ["Si", 0.3341, 0.6647, 0.6257], ["Si", 0.3329, 0.1651, 0.6263], ["Si", 0.5001, 0.4992, 0.6252], ["Si", 0.6671, 0.8326, 0.6257], ["Si", 0.5008, 0.9971, 0.6252], ["Si", 0.665, 0.3328, 0.6257], ["Si", 0.834, 0.6637, 0.6261], ["Si", 0.8327, 0.1662, 0.6252], ["C", 0.1666, 0.6652, 0.6121], ["C", 0.3336, 0.9987, 0.6119], ["C", 0.1674, 0.1657, 0.6115], ["C", 0.3335, 0.4995, 0.6111], ["C", 0.4994, 0.831, 0.6111], ["C", 0.4978, 0.3314, 0.6115], ["C", 0.6682, 0.6661, 0.6116], ["C", 0.8318, 0.9989, 0.6109], ["C", 0.6648, 0.1654, 0.6113], ["C", 0.8335, 0.4974, 0.6114], ["C", 0.9996, 0.8316, 0.6111], ["C", 0.9999, 0.3319, 0.611], ["Si", 0.1666, 0.6663, 0.5684], ["Si", 0.3335, 0.9999, 0.5683], ["Si", 0.1673, 0.1668, 0.5682], ["Si", 0.3334, 0.5002, 0.5681], ["Si", 0.4998, 0.8327, 0.5681], ["Si", 0.4992, 0.3327, 0.5682], ["Si", 0.6672, 0.6668, 0.5684], ["Si", 0.8327, 0.9995, 0.568], ["Si", 0.6661, 0.1664, 0.5682], ["Si", 0.8333, 0.4993, 0.5683], ["Si", 0.9997, 0.8326, 0.5681], ["Si", 0.9998, 0.3331, 0.5681], ["C", 0.1667, 0.5, 0.5538], ["C", 0.3333, 0.8333, 0.5538], ["C", 0.1667, 1.0, 0.5538], ["C", 0.3333, 0.3333, 0.5538], ["C", 0.5, 0.6667, 0.5538], ["C", 0.5, 0.1667, 0.5538], ["C", 0.6667, 0.5, 0.5538], ["C", 0.8333, 0.8333, 0.5538], ["C", 0.6667, 1.0, 0.5538], ["C", 0.8333, 0.3333, 0.5538], ["C", 0.0, 0.6667, 0.5538], ["C", 0.0, 0.1667, 0.5538], ["Si", 0.1667, 0.5, 0.5105], ["Si", 0.3333, 0.8333, 0.5105], ["Si", 0.1667, 1.0, 0.5105], ["Si", 0.3333, 0.3333, 0.5105], ["Si", 0.5, 0.6667, 0.5105], ["Si", 0.5, 0.1667, 0.5105], ["Si", 0.6667, 0.5, 0.5105], ["Si", 0.8333, 0.8333, 0.5105], ["Si", 0.6667, 1.0, 0.5105], ["Si", 0.8333, 0.3333, 0.5105], ["Si", 0.0, 0.6667, 0.5105], ["Si", 0.0, 0.1667, 0.5105], ["C", 0.1667, 0.6667, 0.4961], ["C", 0.3333, 0.0, 0.4961], ["C", 0.1667, 0.1667, 0.4961], ["C", 0.3333, 0.5, 0.4961], ["C", 0.5, 0.8333, 0.4961], ["C", 0.5, 0.3333, 0.4961], ["C", 0.6667, 0.6667, 0.4961], ["C", 0.8333, 0.0, 0.4961], ["C", 0.6667, 0.1667, 0.4961], ["C", 0.8333, 0.5, 0.4961], ["C", 0.0, 0.8333, 0.4961], ["C", 0.0, 0.3333, 0.4961], ["Si", 0.1667, 0.6667, 0.4531], ["Si", 0.3333, 0.0, 0.4531], ["Si", 0.1667, 0.1667, 0.4531], ["Si", 0.3333, 0.5, 0.4531], ["Si", 0.5, 0.8333, 0.4531], ["Si", 0.5, 0.3333, 0.4531], ["Si", 0.6667, 0.6667, 0.4531], ["Si", 0.8333, 0.0, 0.4531], ["Si", 0.6667, 0.1667, 0.4531], ["Si", 0.8333, 0.5, 0.4531], ["Si", 0.0, 0.8333, 0.4531], ["Si", 0.0, 0.3333, 0.4531], ["C", 1.0, 0.5, 0.4388], ["C", 0.1667, 0.8333, 0.4388], ["C", 0.0, 0.0, 0.4388], ["C", 0.1667, 0.3333, 0.4388], ["C", 0.3333, 0.6667, 0.4388], ["C", 0.3333, 0.1667, 0.4388], ["C", 0.5, 0.5, 0.4388], ["C", 0.6667, 0.8333, 0.4388], ["C", 0.5, 1.0, 0.4388], ["C", 0.6667, 0.3333, 0.4388], ["C", 0.8333, 0.6667, 0.4388], ["C", 0.8333, 0.1667, 0.4388], ["Si", 1.0, 0.5, 0.3956], ["Si", 0.1667, 0.8333, 0.3956], ["Si", 0.0, 0.0, 0.3956], ["Si", 0.1667, 0.3333, 0.3956], ["Si", 0.3333, 0.6667, 0.3956], ["Si", 0.3333, 0.1667, 0.3956], ["Si", 0.5, 0.5, 0.3956], ["Si", 0.6667, 0.8333, 0.3956], ["Si", 0.5, 1.0, 0.3956], ["Si", 0.6667, 0.3333, 0.3956], ["Si", 0.8333, 0.6667, 0.3956], ["Si", 0.8333, 0.1667, 0.3956], ["C", 0.1667, 0.6667, 0.3812], ["C", 0.3333, 0.0, 0.3812], ["C", 0.1667, 0.1667, 0.3812], ["C", 0.3333, 0.5, 0.3812], ["C", 0.5, 0.8333, 0.3812], ["C", 0.5, 0.3333, 0.3812], ["C", 0.6667, 0.6667, 0.3812], ["C", 0.8333, 0.0, 0.3812], ["C", 0.6667, 0.1667, 0.3812], ["C", 0.8333, 0.5, 0.3812], ["C", 0.0, 0.8333, 0.3812], ["C", 0.0, 0.3333, 0.3812], ["H", 0.1667, 0.6667, 0.3568], ["H", 0.3333, 0.0, 0.3568], ["H", 0.1667, 0.1667, 0.3568], ["H", 0.3333, 0.5, 0.3568], ["H", 0.5, 0.8333, 0.3568], ["H", 0.5, 0.3333, 0.3568], ["H", 0.6667, 0.6667, 0.3568], ["H", 0.8333, 0.0, 0.3568], ["H", 0.6667, 0.1667, 0.3568], ["H", 0.8333, 0.5, 0.3568], ["H", 0.0, 0.8333, 0.3568], ["H", 0.0, 0.3333, 0.3568], ["Si", 0.999, 0.4996, 0.0014], ["Si", 0.1676, 0.8354, 0.9999], ["Si", 0.0007, 0.0014, 0.0], ["Si", 0.1665, 0.3327, 0.0], ["Si", 0.3341, 0.6658, 0.0003], ["Si", 0.3323, 0.1669, 0.0001], ["Si", 0.4994, 0.506, 0.999], ["Si", 0.6662, 0.8353, 0.9999], ["Si", 0.4999, 0.0014, 0.9996], ["Si", 0.666, 0.3357, 0.0001], ["Si", 0.8327, 0.6686, 0.0004], ["Si", 0.8348, 0.1678, 0.9999], ["C", 0.1672, 0.6669, 0.0142], ["C", 0.3341, 0.0011, 0.0143], ["C", 0.1671, 0.1673, 0.0146], ["C", 0.3328, 0.5003, 0.0141], ["C", 0.4988, 0.8341, 0.0139], ["C", 0.5, 0.3373, 0.0133], ["C", 0.6662, 0.6692, 0.0144], ["C", 0.8331, 0.0013, 0.0141], ["C", 0.6675, 0.1687, 0.0136], ["C", 0.8329, 0.5007, 0.0144], ["C", 0.0006, 0.8346, 0.0139], ["C", 0.9998, 0.3336, 0.0144], ["Si", 0.167, 0.6667, 0.0575], ["Si", 0.3334, 1.0, 0.0573], ["Si", 0.1668, 0.1666, 0.0574], ["Si", 0.3334, 0.4999, 0.0574], ["Si", 0.4995, 0.8333, 0.0573], ["Si", 0.5, 0.3344, 0.057], ["Si", 0.6664, 0.6671, 0.0573], ["Si", 0.8332, 0.0001, 0.0573], ["Si", 0.6669, 0.167, 0.0572], ["Si", 0.833, 0.4998, 0.0576], ["Si", 0.0002, 0.8338, 0.0572], ["Si", 0.9997, 0.3329, 0.0575], ["C", 0.1667, 0.5, 0.0717], ["C", 0.3333, 0.8333, 0.0717], ["C", 0.1667, 1.0, 0.0717], ["C", 0.3333, 0.3333, 0.0717], ["C", 0.5, 0.6667, 0.0717], ["C", 0.5, 0.1667, 0.0717], ["C", 0.6667, 0.5, 0.0717], ["C", 0.8333, 0.8333, 0.0717], ["C", 0.6667, 1.0, 0.0717], ["C", 0.8333, 0.3333, 0.0717], ["C", 0.0, 0.6667, 0.0717], ["C", 0.0, 0.1667, 0.0717], ["Si", 0.1667, 0.5, 0.1149], ["Si", 0.3333, 0.8333, 0.1149], ["Si", 0.1667, 1.0, 0.1149], ["Si", 0.3333, 0.3333, 0.1149], ["Si", 0.5, 0.6667, 0.1149], ["Si", 0.5, 0.1667, 0.1149], ["Si", 0.6667, 0.5, 0.1149], ["Si", 0.8333, 0.8333, 0.1149], ["Si", 0.6667, 1.0, 0.1149], ["Si", 0.8333, 0.3333, 0.1149], ["Si", 0.0, 0.6667, 0.1149], ["Si", 0.0, 0.1667, 0.1149], ["C", 0.1667, 0.6667, 0.1293], ["C", 0.3333, 0.0, 0.1293], ["C", 0.1667, 0.1667, 0.1293], ["C", 0.3333, 0.5, 0.1293], ["C", 0.5, 0.8333, 0.1293], ["C", 0.5, 0.3333, 0.1293], ["C", 0.6667, 0.6667, 0.1293], ["C", 0.8333, 0.0, 0.1293], ["C", 0.6667, 0.1667, 0.1293], ["C", 0.8333, 0.5, 0.1293], ["C", 0.0, 0.8333, 0.1293], ["C", 0.0, 0.3333, 0.1293], ["Si", 0.1667, 0.6667, 0.1724], ["Si", 0.3333, 0.0, 0.1724], ["Si", 0.1667, 0.1667, 0.1724], ["Si", 0.3333, 0.5, 0.1724], ["Si", 0.5, 0.8333, 0.1724], ["Si", 0.5, 0.3333, 0.1724], ["Si", 0.6667, 0.6667, 0.1724], ["Si", 0.8333, 0.0, 0.1724], ["Si", 0.6667, 0.1667, 0.1724], ["Si", 0.8333, 0.5, 0.1724], ["Si", 0.0, 0.8333, 0.1724], ["Si", 0.0, 0.3333, 0.1724], ["C", 1.0, 0.5, 0.1866], ["C", 0.1667, 0.8333, 0.1866], ["C", 0.0, 0.0, 0.1866], ["C", 0.1667, 0.3333, 0.1866], ["C", 0.3333, 0.6667, 0.1866], ["C", 0.3333, 0.1667, 0.1866], ["C", 0.5, 0.5, 0.1866], ["C", 0.6667, 0.8333, 0.1866], ["C", 0.5, 1.0, 0.1866], ["C", 0.6667, 0.3333, 0.1866], ["C", 0.8333, 0.6667, 0.1866], ["C", 0.8333, 0.1667, 0.1866], ["Si", 1.0, 0.5, 0.2299], ["Si", 0.1667, 0.8333, 0.2299], ["Si", 0.0, 0.0, 0.2299], ["Si", 0.1667, 0.3333, 0.2299], ["Si", 0.3333, 0.6667, 0.2299], ["Si", 0.3333, 0.1667, 0.2299], ["Si", 0.5, 0.5, 0.2299], ["Si", 0.6667, 0.8333, 0.2299], ["Si", 0.5, 1.0, 0.2299], ["Si", 0.6667, 0.3333, 0.2299], ["Si", 0.8333, 0.6667, 0.2299], ["Si", 0.8333, 0.1667, 0.2299], ["C", 0.1667, 0.6667, 0.2443], ["C", 0.3333, 0.0, 0.2443], ["C", 0.1667, 0.1667, 0.2443], ["C", 0.3333, 0.5, 0.2443], ["C", 0.5, 0.8333, 0.2443], ["C", 0.5, 0.3333, 0.2443], ["C", 0.6667, 0.6667, 0.2443], ["C", 0.8333, 0.0, 0.2443], ["C", 0.6667, 0.1667, 0.2443], ["C", 0.8333, 0.5, 0.2443], ["C", 0.0, 0.8333, 0.2443], ["C", 0.0, 0.3333, 0.2443], ["H", 0.1667, 0.6667, 0.2687], ["H", 0.3333, 0.0, 0.2687], ["H", 0.1667, 0.1667, 0.2687], ["H", 0.3333, 0.5, 0.2687], ["H", 0.5, 0.8333, 0.2687], ["H", 0.5, 0.3333, 0.2687], ["H", 0.6667, 0.6667, 0.2687], ["H", 0.8333, 0.0, 0.2687], ["H", 0.6667, 0.1667, 0.2687], ["H", 0.8333, 0.5, 0.2687], ["H", 0.0, 0.8333, 0.2687], ["H", 0.0, 0.3333, 0.2687], ["O", 0.0103, 0.3275, 0.7213], ["O", 0.0067, 0.3418, 0.9075], ["Zr", 0.4476, 0.6996, 0.8147], ["O", 0.5031, 0.5254, 0.9612], ["Zr", 0.9598, 0.6798, 0.8411], ["O", 0.83, 0.1686, 0.6619], ["O", 0.3258, 0.6574, 0.9616], ["O", 0.4849, 0.8165, 0.9098], ["O", 0.4878, 0.1327, 0.7736], ["O", 0.8448, 0.9271, 0.7661], ["O", 0.5698, 0.6733, 0.8413], ["O", 0.555, 0.7002, 0.7732], ["Zr", 0.9343, 0.5979, 0.696], ["O", 0.3316, 0.1556, 0.665], ["O", 0.8198, 0.6574, 0.9636], ["Zr", 0.6047, 0.3758, 0.8223], ["O", 0.4907, 0.823, 0.7186], ["Zr", 0.6646, 0.2829, 0.7498], ["O", 0.7327, 0.5381, 0.8513], ["Ga", 0.6937, 0.6772, 0.8683], ["O", 0.3497, 0.5096, 0.719], ["O", 0.6569, 0.8412, 0.9626], ["O", 0.3376, 0.1615, 0.9631], ["O", 0.0014, 0.0118, 0.963], ["O", 0.9907, 0.7952, 0.7177], ["O", 0.1421, 0.9428, 0.7752], ["O", 0.4832, 0.2989, 0.7264], ["O", 0.3139, 0.6916, 0.8508], ["O", 0.8826, 0.8193, 0.8626], ["Ga", 0.5082, 0.2375, 0.6884], ["O", 0.5005, 0.9868, 0.6636], ["O", 0.8199, 0.4968, 0.9109], ["O", 0.7731, 0.0124, 0.7182], ["O", 0.511, 0.0126, 0.9619], ["O", 0.6824, 0.2487, 0.8224], ["Ga", 0.1642, 0.6679, 0.9471], ["O", 0.0008, 0.9977, 0.6612], ["O", 0.3371, 0.6657, 0.6645], ["O", 0.6311, 0.6568, 0.9079], ["Zr", 0.5364, 0.6597, 0.6919], ["Zr", 0.9526, 0.0349, 0.8623], ["O", 0.1691, 0.3407, 0.6622], ["Zr", 0.3301, 0.8305, 0.6951], ["Zr", 0.9469, 0.8125, 0.7632], ["O", 0.0017, 0.5017, 0.963], ["Zr", 0.9603, 0.152, 0.7444], ["O", 0.4113, 0.3167, 0.8412], ["O", 0.6669, 0.1669, 0.915], ["O", 0.3206, 0.2794, 0.7736], ["O", 0.1392, 0.1568, 0.8973], ["Zr", 0.6758, 0.5271, 0.9336], ["O", 0.4925, 0.3388, 0.9106], ["Ga", 0.6859, 0.0605, 0.6876], ["O", 0.6662, 0.3406, 0.9616], ["O", 0.6581, 0.8323, 0.6632], ["O", 0.5611, 0.9169, 0.7998], ["O", 0.8185, 0.0692, 0.8391], ["O", 0.6191, 0.4358, 0.7788], ["O", 0.6592, 0.3378, 0.6627], ["O", 0.169, 0.8367, 0.6636], ["O", 0.3698, 0.0303, 0.8983], ["O", 0.1902, 0.3666, 0.8525], ["Zr", 0.0298, 0.1657, 0.9343], ["O", 0.3256, 0.4938, 0.9026], ["O", 0.6142, 0.1607, 0.711], ["Zr", 0.4716, 0.1551, 0.9323], ["O", 0.1584, 0.3245, 0.963], ["O", 0.1717, 0.6668, 0.9061], ["O", 0.5016, 0.5057, 0.6624], ["O", 0.1722, 0.827, 0.9628], ["O", 0.8428, 0.657, 0.6632], ["Zr", 0.6411, 0.9007, 0.7557], ["O", 0.0007, 0.5207, 0.85], ["Zr", 0.8467, 0.3474, 0.9295], ["Zr", 0.3041, 0.8384, 0.8798], ["O", 0.3022, 0.9865, 0.715], ["O", 0.6365, 0.6284, 0.7251], ["O", 0.3325, 0.5037, 0.7951], ["O", 0.7539, 0.1421, 0.7674], ["Zr", 0.1396, 0.4959, 0.8744], ["O", 0.8413, 0.1716, 0.9613], ["O", 0.1145, 0.102, 0.7268], ["O", 0.1534, 0.6508, 0.7104], ["O", 0.0058, 0.4972, 0.6638], ["Zr", 0.4717, 0.4918, 0.7556], ["O", 0.8179, 0.469, 0.7286], ["O", 0.8458, 0.0284, 0.9074], ["O", 0.9174, 0.6804, 0.7978], ["Ga", 0.4515, 0.6379, 0.9293], ["Zr", 0.1228, 0.9856, 0.692], ["Zr", 0.6596, 0.9767, 0.93], ["O", 0.034, 0.2379, 0.7848], ["Zr", 0.3133, 0.1054, 0.7545], ["O", 0.1097, 0.0983, 0.8337], ["Zr", 0.2019, 0.2854, 0.8094], ["Zr", 0.1627, 0.4638, 0.695], ["O", 0.1535, 0.8353, 0.8551], ["Zr", 0.3283, 0.3233, 0.8824], ["Ga", 0.717, 0.1053, 0.8104]]}, "definitions": "The barrier for holes is the channel's valence edge less the insulator's, and that for electrons is the insulator's conduction edge less the channel's. By our own rule, the glass's valence edge passes over one filled level for every 20 anions, which in oxides usually puts it 0.2 to 0.7 eV under the highest, and with nitrogen can put it further. Its conduction edge passes over up to as many empty levels that are spread over fewer than ten atoms.", "run_times": ["r²SCAN and HSE06 on the channel's crystal (8 atoms): 8 s on 16 vCPUs (Intel Xeon).", "melt, quench and vibrations of the glass with PET-MAD, 6 runs (116 atoms): 1,118 to 2,377 s each on 4 vCPUs (AMD EPYC, Intel Xeon).", "r²SCAN relaxation of the glass in the DFT code, 6 runs (116 atoms): 289 to 874 s each on 16 vCPUs (AMD EPYC, Intel Xeon).", "levels of the glass in the DFT code, once with HSE06 and twice with dielectric-dependent PBE0, 6 runs (116 atoms): 383 to 644 s each on 16 vCPUs (AMD EPYC, Intel Xeon).", "melt and quench of the insulator on the channel with PET-MAD, 10 runs (267 atoms): 562 to 1,664 s each on 16 vCPUs (AMD EPYC, Intel Xeon).", "r²SCAN relaxation of the stack in the DFT code, 10 runs (363 atoms): 187 to 596 s each on 16 vCPUs (AMD EPYC, Intel Xeon)."]}